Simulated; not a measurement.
{"formula": "TiNbFe2", "space_group": "P4/mmm", "property": "orbital make-up of the electronic states", "method": {"name": "r²SCAN, with Löwdin's projections of the states", "program": "our DFT code", "known_error": "In our tests on 61 crystals, our DFT code and VASP agreed within 0.05 eV on a centre and 1 point on a share nine times in ten, but another choice of orbitals often changes a share by 10 to 60% of itself, and typically moves a centre by 0.1 eV, or by 0.3 for an early metal's d and 0.7 for a metal's p."}, "notes": ["Our DFT code projects the states on free atoms' orbitals, made orthogonal by Löwdin's method, and our own script averages over energy, so counts and shares are approximate.", "A shell's centre is the mean energy of the middle 80% of its filled states, over all its element's atoms, and its marks are the means around their 10% and 90% points. Its count includes its share of the bonds, so a formally empty shell has one too.", "Energies are from the Fermi level, and states are counted down to −12 eV, or −17 for Ti 3d and Nb 4d. A shell may have gaps between its marks, so its centre is a mean and needn't be a level. Weight in a distant band can pull a mark far out, and the centre too.", "Densities of states are of both spins, and are converged to about 5%, except beside narrow peaks and in dips. Those at the Fermi level are averaged over about 0.1 eV, so beside a steep edge they take in its tail.", "The rest of the states lies in shells that aren't named, such as most elements' outer s, or in no orbital, as between the atoms. Most metals' empty p shells aren't projected on, so their neighbours' counts and shares take in part of that weight.", "The remaining notes are on the crystal's structure and ground state.", "r²SCAN puts the magnetic metals Cr, Fe and Co too low in energy beside many of their compounds, so one that has been made can seem unstable, most of all where that element is among its competing phases.", "r²SCAN can give a metal moments that are too large, or that the real one lacks, and can choose the wrong order."], "caution": "The crystal's structure or ground state is in some doubt; see the notes after the results.", "structure": {"cell": {"a": 4.31, "c": 3.033}, "sites": [["Ti", "1a", 0, 0, 0], ["Nb", "1c", 0.5, 0.5, 0], ["Fe", "2e", 0, 0.5, 0.5]], "relaxed_in": "r²SCAN", "starting_structure": "a calculated one from the Alexandria database"}, "values": {"filled_shells": {"Ti 3d": {"electrons_per_atom": 2.9, "centre_eV": -1.98, "lower_mark_eV": -3.8, "upper_mark_eV": -0.6}, "Nb 4d": {"electrons_per_atom": 4.4, "centre_eV": -2.68, "lower_mark_eV": -4.3, "upper_mark_eV": -0.8}, "Fe 3d": {"electrons_per_atom": 6.8, "centre_eV": -2.14, "lower_mark_eV": -3.6, "upper_mark_eV": -0.7}}, "states_at_the_fermi_level_per_eV_per_atom": 0.82, "mean_states_per_eV_per_atom_in_ranges_from_the_fermi_level": {"−1.5 to 0 eV": 1.11, "−0.3 to 0 eV": 0.73, "0 to 0.3 eV": 0.65, "0 to 1.5 eV": 0.84}, "shares_at_the_fermi_level_percent": {"Fe 3d": 54, "Nb 4d": 20, "Ti 3d": 12, "the rest": 14}, "states_at_the_fermi_level_per_eV_per_atom_of_its_element": {"Ti 3d": 0.39, "Nb 4d": 0.66, "Fe 3d": 0.88}}, "ground_state": {"method": "r²SCAN", "program": "our DFT code", "energy_above_hull_meV_per_atom": 88, "magnetic_order": "ferrimagnetic"}, "notes_on_the_results": {"notes": ["Within 1.5 eV of the Fermi level the density of states, per eV and atom and averaged over about 0.1 eV, is highest (1.43) at the lower end of that range. Within 1.5 eV of the Fermi level it is lowest (0.58) at +0.25 eV.", "The remaining notes are on the crystal's structure and ground state.", "Another structure of this formula, one built by analogy in space group Fm-3m, lies 6 meV per atom below the crystal."]}, "run_times": {"this_property": ["Our DFT code, r²SCAN single point with density of states (4 atoms, 768 k-points, 4,950-point k-mesh for the density of states, spin-polarised): 80 s on 4 vCPUs (Intel Xeon)."]}}